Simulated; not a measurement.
{"formula": "C9H10AgClN6O4", "space_group": "P-1", "property": "effective masses", "method": {"name": "r²SCAN+rVV10 without spin–orbit coupling or phonons, as the bare bands' conductivity masses, averaged over each edge's carriers at 300 K", "program": "The DFT code and BoltzTraP2 26.3.1"}, "notes": ["A carrier's mass is the harmonic mean over directions.", "The distance to the next band is the least at one k-point, among the states within 0.1 eV of the edge.", "A density-of-states mass gives the effective density of states at 300 K, and can lie under the conductivity mass where a band isn't parabolic.", "Values are capped at 50 mₑ. A heavier mass is only rough, and the interpolation's noise can make it far too light.", "Coordinates of k are in the reciprocal axes of the conventional cell.", "The remaining notes are on the crystal's structure and ground state.", "r²SCAN+rVV10 puts Cu's and Ag's filled d levels too high, so such a compound's gap is typically 0.6 to 1.1 eV too narrow, and can close."], "structure": {"cell": {"a": 6.202, "b": 10.625, "c": 11.341, "alpha": 111.82, "beta": 99.64, "gamma": 91.47}, "sites": [["Ag", "2i", 0.1673, 0.1101, 0.093], ["C", "2i", 0.0606, 0.6351, 0.942], ["C", "2i", 0.1472, 0.1369, 0.394], ["C", "2i", 0.2573, 0.1195, 0.5085], ["C", "2i", 0.2764, 0.5316, 0.6046], ["C", "2i", 0.275, 0.8156, 0.0389], ["C", "2i", 0.3058, 0.1517, 0.8374], ["C", "2i", 0.4105, 0.6364, 0.7157], ["C", "2i", 0.41, 0.2812, 0.8927], ["C", "2i", 0.42, 0.0423, 0.8463], ["O", "2i", 0.0195, 0.3503, 0.7293], ["O", "2i", 0.2316, 0.8321, 0.2927], ["O", "2i", 0.2282, 0.7642, 0.469], ["O", "2i", 0.36, 0.621, 0.2845], ["N", "2i", 0.0623, 0.1526, 0.3024], ["N", "2i", 0.071, 0.7713, 0.973], ["N", "2i", 0.2433, 0.5897, 0.9834], ["N", "2i", 0.3724, 0.9422, 0.0929], ["N", "2i", 0.3804, 0.7056, 0.0454], ["N", "2i", 0.484, 0.2786, 0.1954], ["H", "2i", 0.0849, 0.4329, 0.1125], ["H", "2i", 0.2045, 0.5772, 0.5372], ["H", "2i", 0.1362, 0.1347, 0.7881], ["H", "2i", 0.1485, 0.486, 0.6359], ["H", "2i", 0.1866, 0.0272, 0.5139], ["H", "2i", 0.2426, 0.2079, 0.5942], ["H", "2i", 0.339, 0.3733, 0.8931], ["H", "2i", 0.3781, 0.4521, 0.5591], ["H", "2i", 0.3405, 0.9392, 0.8024], ["H", "2i", 0.4306, 0.1099, 0.5039], ["Cl", "2i", 0.2009, 0.7165, 0.3291]], "relaxed_in": "r²SCAN+rVV10", "starting_structure": "a measured one from the Crystallography Open Database"}, "values": {"electron_mass_mₑ": 8.6, "electron_masses_by_direction_mₑ": {"at 15° from [110]": 4.5, "at 15° from [1−10]": 8.8, "normal to the ab plane": "over 50"}, "electron_density_of_states_mass_mₑ": 6.7, "effective_density_of_conduction_states_at_300_K_per_cm3": 4.3e+20, "conduction_bottom_at": "zone-boundary point k = (0.5, 0, 0)", "distance_to_the_next_conduction_band_eV": 0.09, "hole_mass_mₑ": "over 50", "hole_masses_by_direction_mₑ": {"at 19° from b": "over 50", "at 21° from a": "over 50", "normal to the ab plane": "over 50"}, "hole_density_of_states_mass_mₑ": 17, "effective_density_of_valence_states_at_300_K_per_cm3": 1.8e+21, "valence_top_at": "near k = (0.34, 0.19, −0.21)", "distance_to_the_next_valence_band_eV": 0.59}, "ground_state": {"method": "r²SCAN+rVV10", "program": "dft", "energy_above_hull_meV_per_atom": 532, "magnetic_order": "none"}, "notes_on_the_results": {"notes": ["Electrons, whose edge lies at the zone-boundary point k = (0.5, 0, 0): 4.45 mₑ at 15° from [110], 8.81 at 15° from [1−10] and 85 normal to the ab plane, with a harmonic mean of 8.58. Their density-of-states mass, with all bands and valleys, is 6.67 mₑ. At the edge's own wavevector, the next band lies 0.21 eV higher. Among the states within 0.1 eV of the edge, that vertical distance falls to about 0.09 eV.", "The valence band comes within 0.02 eV of its top at the zone-boundary point k = (0.5, 0, 0) too.", "Holes, whose edge lies at a point near k = (0.34, 0.19, −0.21): 52 mₑ at 19° from b, 120 at 21° from a and 2100 normal to the ab plane, with a harmonic mean of 110. Their band comes within 0.02 eV of that edge at the zone-boundary point k = (0.5, 0, 0), where the gap counts as direct. Their density-of-states mass, with all bands and valleys, is 17.0 mₑ. At the edge's own wavevector, the next band lies 0.62 eV lower. Among the states within 0.1 eV of the edge, that vertical distance falls to about 0.59 eV.", "The remaining notes are on the crystal's structure and ground state.", "Its volume ends 6% smaller than in the measured structure from which it began. The calculation leaves out thermal and zero-point expansion."], "on_the_method": {"known_error": "We have no test on crystals of molecules or on bands as narrow as its electrons' and holes', whose masses depend strongly on the functional, and whose real carriers often hop as small polarons."}}, "run_times": {"this_property": ["r²SCAN+rVV10 single point with band energies, 5 runs (62 atoms, 16 k-points): from 12 s (bands at 1 k-point) to 2.4 min (bands at 320 k-points) on 16 vCPUs (Intel Xeon), summing to 6.1 min.", "BoltzTraP2, band interpolation and Boltzmann transport (62 atoms, 3 bands, 123 irreducible k-points): 3 s on 4 vCPUs (AMD EPYC).", "Together these used 98 vCPU-minutes."]}}